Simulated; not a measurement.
{"formula": "WSi2", "space_group": "I4/mmm", "property": "relaxed structure and ground state", "method": {"name": "r²SCAN", "program": "VASP 6.6.1", "in_general": "The crystal is relaxed with density functional theory in VASP, a plane-wave PAW code, using r²SCAN, a meta-GGA functional, with spin. DFT starts from a learned potential's guess (PET-MAD or PET-OMat) where that lies near the starting structure, and from the starting structure too where the guess goes far. A few collinear magnetic orders are tried wherever a moment survives, and the relaxation keeps the starting symmetry unless such an order lowers it. All this is at 0 K, for perfectly ordered crystals, without zero-point energy, spin–orbit coupling, a Hubbard U or long-range dispersion forces. VASP gives the energies, forces and stresses, and our own optimiser moves the atoms and the cell, with the stress corrected for the finite cutoff."}, "structure": {"cell": {"a": 3.211, "c": 7.8}, "sites": [["W", "2a", 0, 0, 0], ["Si", "4e", 0, 0, 0.3349]], "relaxed_in": "r²SCAN", "starting_structure": "a measured one from the Crystallography Open Database", "before_relaxation": {"space_group": "I4/mmm", "cell": {"a": 3.214, "c": 7.83}, "sites": [["W", "2a", 0, 0, 0], ["Si", "4e", 0, 0, 0.3347]]}}, "values": {"volume_Å3_per_atom": 13.4, "density_g_per_cm3": 9.91, "formation_energy_eV_per_atom": -0.303, "cohesive_energy_eV_per_atom": 6.08, "band_gap_eV": 0.0, "magnetic_order": "none"}, "measured": ["Measured at an unlisted temperature: a = 3.214 Å and c = 7.830 Å (Materials Research Society Symposia Proceedings 646 N4.3.1, 2001; COD 1532195). The relaxed volume is 0.6% smaller. In the measured cell, the relaxed fractional coordinates put every atom within 0.01 Å of its measured place."], "notes_on_the_results": {"notes": ["Relaxed WSi₂: space group I4/mmm, 3 atoms in the primitive cell, 13.40 Å³ per atom, 9.91 g/cm³", "Neighbours: W has 10 Si at 2.61 Å and 4 W at 3.21 Å. Si has 5 Si (1 at 2.58 and 4 at 2.63 Å) and 5 W at 2.61 Å.", "Formation energy: −0.303 eV per atom, from bcc W (space group Im-3m) and Si (space group Fd-3m).", "Cohesive energy: 6.08 eV per atom, from free atoms. The elements' own are W 7.98, Si 4.67. These all leave out spin–orbit coupling, which usually lowers a free atom's energy more than a bound one's, and so would probably lower the crystal's cohesive energy by up to about 0.13 eV per atom.", "Magnetism: no moments. No lower state came from starting with parallel spins.", "Band gap (r²SCAN): none, so it is a metal. Its electrons could fill whole bands, but these overlap the next by at least 1.26 eV. The density of states at the Fermi level, averaged over about 0.1 eV, is 0.06 per eV per atom."]}, "run_times": {"this_calculation": ["VASP, r²SCAN single point, 3 runs (3 atoms, light settings): from 13 s (128 k-points, spin-polarised) to 49 s (576 k-points, spin-polarised) on 4 vCPUs (AMD EPYC), summing to 87 s.", "The learned potential PET-OMat, finite-difference Hessian to precondition DFT's relaxation, 2 runs (3 atoms): 12 to 13 s each on 4 vCPUs (AMD EPYC).", "VASP, r²SCAN relaxation (3 atoms, 512 k-points, 3 steps): 45 s on 4 vCPUs (AMD EPYC).", "VASP, r²SCAN relaxation (3 atoms, 3,087 k-points, 2 steps): 51 s on 16 vCPUs (AMD EPYC).", "VASP, r²SCAN single point with band energies (3 atoms, 1,125 k-points, bands at 284 k-points): 33 s on 4 vCPUs (AMD EPYC).", "Together these used 26 vCPU-minutes."]}}